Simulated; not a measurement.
{"film": "amorphous Ga–Zn oxide (Ga:Zn = 1:1)", "defect": "none", "method": "Plane-wave PAW DFT in VASP 6.6.1, with the potentials In_d, Ga_d_GW, Zn, O and H, at 450 eV, in a periodic amorphous cell of about 72 metal atoms, made self-consistent at the one k-point (¼, ¼, ¼). Each run begins with a rough one in PBEsol, which in a charged cell gives a BRMIX warning, as it starts from neutral atoms. Every run is a single point at a structure that r²SCAN relaxed in our DFT code, in a cell that a learned potential had quenched. r²SCAN and LAK are meta-GGAs, and HSE06 is a screened hybrid. A quadrupole coupling, as NMR sees it, is C_Q = eQV_zz/h, where V_zz is the largest principal value in size of the electric field gradient at the nucleus, with the atoms at rest and no spin. η is that tensor's asymmetry, from 0 to 1, and near 1 the sign of C_Q means little. Q is 2.85783 for ²H, −25.58 for ¹⁷O, 772 for ¹¹⁵In, 107 for ⁷¹Ga and 122 for ⁶⁷Zn, in mb (Pyykkö, Mol. Phys. 116, 1328, 2018), the last good to 8%. The cores are frozen, so their polarisation is left out. Semicore r²SCAN frees the s and p shells under the metals' d shells, with their _sv_GW potentials at 520 eV. In, Ga and Zn count as bonded to O within 2.65, 2.35 and 2.5 Å, and to H within 2.45, 2.2 and 2.25, and H to O within 1.3.", "film's_making": "The film is modelled by 8 cubic, periodic and stoichiometric cells of 162 atoms, with no surface and no hydrogen of their own. A learned potential cooled each from a melt, at 10 K/ps from 1,900 to 700 K, at no pressure. r²SCAN relaxed the cells to zero pressure, though a cube keeps a shear stress of about 1 GPa, and aged them: it put a vacancy (neutral, and +2) or a proton at each O, or a hydride beside each metal atom, relaxed, undid that and relaxed again, and kept any form that was over 0.04 eV lower with no O–O or metal–metal bond. A wider search can still find lower ones. A sputtered or ALD film isn't made so, and its structure may differ.", "known_errors": "Against PySCF's r²SCAN with all electrons in 11 small molecules, the gradients at In, Ga and Zn were on average 10 to 12% too small with the usual potentials, and 2 to 4% with semicore ones, which free the next s and p shells. With either they were about 4% too small at O, and 3% too large at H. In four cells of amorphous InGaZnO₄, semicore potentials raised In's by 10%, Ga's by 9% and Zn's by 4%. No value here is corrected for that. In five defects' cells with the usual potentials, a cutoff of 600 eV or four k-points moved an element's in r²SCAN by under 1% on average. No larger cell was tried, and no second code has repeated a film.", "lab_check": "Against seven measured couplings of Zn, Ga and O in crystalline oxides and hydroxides, r²SCAN's median miss was 20%, which misses our bar of 15%, LAK's 20% and HSE06's 18%. r²SCAN's were 20 to 26% too small at three Ga, 43% at the one Zn, and up to 17% too large at three O. With semicore potentials, which we tried afterwards, its median miss was 18%. We found none at In or H, or in a film.", "series": "Quadrupole couplings: perfect cells of amorphous Ga–Zn oxide (Ga:Zn = 1:1)", "cell": {"name": "cell 7", "atoms": "Ga36 Zn36 O90", "side_Å": 12.69, "film's_density_g/cm³": 5.17}, "⁷¹Ga": {"columns": "the atom (and its neighbours), its shortest and longest bonds in Å, C_Q in MHz in r²SCAN, LAK, HSE06 and semicore r²SCAN, and η in r²SCAN", "rows": ["0 (4 O) 1.83 1.89 14.5 14.8 15.2 16.0 0.09", "1 (4 O) 1.80 1.87 -23.6 -23.6 -24.8 -25.9 0.41", "2 (4 O) 1.83 1.89 31.3 31.3 32.4 34.0 0.30", "3 (5 O) 1.86 2.11 16.8 16.8 17.3 18.1 0.73", "4 (4 O) 1.81 1.90 22.0 21.9 22.8 23.7 0.33", "5 (4 O) 1.80 1.88 -19.3 -19.2 -20.2 -21.4 0.75", "6 (4 O) 1.83 1.87 18.2 18.1 19.0 19.8 0.51", "7 (4 O) 1.81 1.88 16.5 16.4 17.0 18.2 0.31", "8 (5 O) 1.83 2.22 22.9 23.3 23.7 24.6 0.31", "9 (4 O) 1.84 1.87 7.3 7.3 7.8 7.8 0.37", "10 (4 O) 1.83 1.86 -8.0 -7.8 -8.3 -8.4 0.57", "11 (4 O) 1.82 1.89 -19.1 -19.1 -19.9 -21.3 0.07", "12 (4 O) 1.81 1.88 -9.8 -9.7 -10.0 -10.5 0.92", "13 (4 O) 1.82 1.88 -13.5 -13.6 -14.3 -15.4 0.55", "14 (4 O) 1.80 1.87 -11.9 -11.9 -12.6 -12.8 0.54", "15 (4 O) 1.83 1.90 13.2 13.3 13.6 -14.5 0.96", "16 (4 O) 1.82 1.89 -12.8 -12.8 -13.4 -13.8 0.22", "17 (4 O) 1.82 1.88 24.5 24.6 25.1 27.1 0.31", "18 (4 O) 1.82 1.97 22.7 23.0 23.4 23.9 0.60", "19 (6 O) 1.92 2.27 13.6 13.7 13.9 14.2 0.75", "20 (4 O) 1.82 1.87 8.7 8.8 9.2 9.5 0.69", "21 (4 O) 1.81 1.85 -11.7 -11.6 -12.2 -12.5 0.77", "22 (4 O) 1.80 1.88 12.6 12.7 13.1 13.5 0.73", "23 (4 O) 1.82 1.90 23.3 23.3 24.0 25.1 0.36", "24 (4 O) 1.84 1.94 24.5 24.6 25.5 27.1 0.24", "25 (4 O) 1.84 1.87 15.8 15.8 16.4 17.7 0.29", "26 (4 O) 1.83 1.87 14.7 14.9 15.4 15.9 0.10", "27 (4 O) 1.81 1.93 17.3 17.4 18.0 18.6 0.30", "28 (4 O) 1.82 1.86 7.5 7.4 7.7 8.1 0.86", "29 (4 O) 1.81 1.91 15.8 15.9 16.5 17.5 0.84", "30 (4 O) 1.81 1.87 16.9 16.8 17.4 18.5 0.40", "31 (5 O) 1.86 2.04 -11.8 -11.9 -12.1 -12.9 0.75", "32 (4 O) 1.79 1.88 -18.7 -18.5 -19.5 -20.4 0.68", "33 (4 O) 1.82 1.90 21.8 21.8 22.6 23.9 0.61", "34 (5 O) 1.90 2.09 -18.4 -18.7 -19.2 -19.9 0.79", "35 (4 O) 1.83 1.89 14.9 14.9 15.5 16.6 0.58"], "mean_size_of_C_Q_MHz": {"all": {"r²SCAN": 16.6, "LAK": 16.6, "HSE06": 17.2, "semicore r²SCAN": 18.0}, "the 31 with 4 O": {"r²SCAN": 16.5, "LAK": 16.5, "HSE06": 17.2, "semicore r²SCAN": 18.0}, "the 4 with 5 O": {"r²SCAN": 17.5, "LAK": 17.7, "HSE06": 18.1, "semicore r²SCAN": 18.9}}}, "⁶⁷Zn": {"columns": "the atom (and its neighbours), its shortest and longest bonds in Å, C_Q in MHz in r²SCAN, LAK, HSE06 and semicore r²SCAN, and η in r²SCAN", "rows": ["36 (4 O) 1.95 2.10 -22.1 -22.4 -22.9 -22.6 0.62", "37 (4 O) 1.94 2.01 11.2 11.5 11.6 11.3 0.39", "38 (4 O) 1.90 2.01 21.9 22.4 22.4 21.7 0.56", "39 (4 O) 1.94 1.99 -6.3 -6.5 -6.6 -6.6 0.98", "40 (4 O) 1.92 2.12 -20.5 -20.7 -21.2 -21.7 0.68", "41 (4 O) 1.88 2.11 22.8 23.1 23.2 23.4 0.87", "42 (5 O) 1.95 2.27 -18.8 -19.3 -19.3 -19.0 0.68", "43 (4 O) 1.88 2.07 27.8 28.1 28.1 28.6 0.95", "44 (4 O) 1.85 2.03 -23.6 -23.6 -24.5 -23.5 0.77", "45 (4 O) 1.91 2.05 17.1 17.4 17.6 17.4 0.04", "46 (4 O) 1.97 2.08 25.7 26.2 26.0 26.9 0.60", "47 (4 O) 1.91 2.04 20.5 20.8 21.3 20.7 0.43", "48 (4 O) 1.87 2.21 33.7 34.4 34.6 34.4 0.30", "49 (4 O) 1.94 2.05 22.7 23.2 23.1 22.9 0.55", "50 (4 O) 1.90 2.14 -31.3 -31.4 -32.8 -31.5 0.76", "51 (4 O) 1.93 2.02 -18.5 -18.7 -19.2 -18.8 0.53", "52 (5 O) 1.99 2.47 -20.6 -20.9 -21.3 -21.7 0.79", "53 (4 O) 1.92 2.01 16.0 16.3 16.4 17.1 0.64", "54 (4 O) 1.96 2.01 -7.6 -7.7 -7.9 -8.0 0.65", "55 (4 O) 1.93 2.11 38.8 39.4 39.2 39.6 0.29", "56 (5 O) 1.99 2.16 -7.8 -8.1 -7.9 -7.6 0.67", "57 (4 O) 1.91 2.11 21.1 21.6 21.7 21.1 0.50", "58 (5 O) 1.92 2.47 -28.5 -28.8 -29.8 -28.9 0.25", "59 (4 O) 1.91 2.01 18.9 19.2 19.2 18.8 0.25", "60 (4 O) 1.95 2.03 9.7 9.9 9.9 10.0 0.60", "61 (4 O) 1.93 2.09 -15.2 -15.5 -15.7 -15.4 0.74", "62 (4 O) 1.97 2.20 36.1 36.9 36.3 38.0 0.26", "63 (4 O) 1.85 2.14 37.4 37.8 37.9 39.0 0.51", "64 (5 O) 1.97 2.48 14.7 14.9 14.9 14.9 0.95", "65 (4 O) 1.89 2.07 23.7 24.0 24.2 24.2 0.73", "66 (4 O) 1.94 2.10 11.4 11.7 11.7 12.1 0.68", "67 (4 O) 1.91 2.11 37.9 38.5 38.2 39.9 0.40", "68 (4 O) 1.89 2.22 45.8 46.6 46.0 48.7 0.67", "69 (4 O) 1.91 1.99 19.0 19.5 19.4 19.4 0.40", "70 (5 O) 2.01 2.25 14.7 15.1 14.9 16.0 0.42", "71 (4 O) 1.93 2.14 28.0 28.6 28.2 29.6 0.19"], "mean_size_of_C_Q_MHz": {"all": {"r²SCAN": 22.2, "LAK": 22.5, "HSE06": 22.6, "semicore r²SCAN": 22.8}, "the 30 with 4 O": {"r²SCAN": 23.1, "LAK": 23.4, "HSE06": 23.6, "semicore r²SCAN": 23.8}, "the 6 with 5 O": {"r²SCAN": 17.5, "LAK": 17.9, "HSE06": 18.0, "semicore r²SCAN": 18.0}}}, "¹⁷O": {"columns": "the atom (and its neighbours), its shortest and longest bonds in Å, C_Q in MHz in r²SCAN, LAK, HSE06 and semicore r²SCAN, and η in r²SCAN", "rows": ["72 (Ga2Zn2) 1.84 2.20 2.85 2.71 -2.98 2.85 0.98", "73 (Zn4) 1.95 2.04 -2.91 -2.73 -3.04 -2.90 0.47", "74 (Ga2Zn) 1.84 1.94 4.09 3.71 4.29 4.09 0.76", "75 (Ga2Zn) 1.82 2.03 5.77 5.38 5.93 5.78 0.41", "76 (Ga2Zn2) 1.84 2.22 -4.09 -3.90 -4.24 -4.10 0.32", "77 (GaZn3) 1.86 2.25 2.31 2.20 2.43 2.30 0.53", "78 (Ga2Zn) 1.81 1.95 4.27 3.96 4.44 4.28 0.37", "79 (Ga2Zn) 1.81 1.98 -4.53 -4.28 -4.74 -4.55 0.80", "80 (GaZn2) 1.81 1.91 4.77 4.42 4.98 4.78 0.62", "81 (Ga2Zn2) 1.81 2.48 4.34 4.15 4.46 4.35 0.55", "82 (GaZn2) 1.84 1.99 4.43 4.20 4.52 4.43 0.24", "83 (GaZn3) 1.84 2.11 -2.65 -2.51 -2.79 -2.66 0.82", "84 (GaZn3) 1.85 2.12 3.03 2.91 3.10 3.03 0.53", "85 (GaZn3) 1.87 2.07 3.12 2.96 3.22 3.12 0.48", "86 (GaZn2) 1.80 1.96 5.68 5.26 5.83 5.68 0.52", "87 (GaZn2) 1.80 1.96 4.16 3.81 4.37 4.16 0.93", "88 (GaZn2) 1.84 2.07 4.17 3.93 4.29 4.17 0.77", "89 (Ga2Zn) 1.85 1.98 5.68 5.28 5.90 5.69 0.18", "90 (Ga2Zn) 1.84 1.97 4.54 4.25 4.69 4.55 0.57", "91 (GaZn2) 1.82 2.04 5.26 4.92 5.42 5.26 0.51", "92 (Ga3) 1.86 2.09 -4.01 -3.82 -4.15 -4.02 0.90", "93 (Ga2Zn) 1.87 1.92 4.58 4.24 4.81 4.60 0.33", "94 (Ga2Zn) 1.87 1.95 5.50 5.22 5.62 5.50 0.48", "95 (GaZn3) 1.86 2.16 -3.16 -3.01 -3.29 -3.17 0.87", "96 (Ga2Zn) 1.82 1.94 4.07 3.76 4.24 4.09 0.49", "97 (Ga2Zn) 1.84 1.98 4.84 4.47 5.05 4.86 0.83", "98 (Ga2Zn) 1.87 1.94 -3.49 -3.32 -3.63 -3.50 0.78", "99 (Ga2Zn) 1.82 2.00 -4.37 -4.05 -4.59 -4.40 0.97", "100 (Ga2Zn) 1.82 2.04 5.63 5.24 5.84 5.64 0.93", "101 (Ga3) 1.85 1.91 5.57 5.20 5.78 5.58 0.11", "102 (Ga2Zn) 1.81 1.95 5.21 4.75 5.44 5.22 0.18", "103 (Ga2Zn2) 1.89 2.14 -3.35 -3.28 -3.42 -3.37 0.86", "104 (Ga2Zn) 1.83 2.02 2.64 2.55 2.72 2.65 0.15", "105 (GaZn2) 1.82 1.91 -5.12 -4.88 -5.28 -5.13 0.92", "106 (Zn4) 1.95 2.06 -1.40 -1.33 -1.46 -1.39 0.84", "107 (Ga2Zn) 1.84 1.93 4.48 4.14 4.71 4.49 0.11", "108 (GaZn3) 1.82 2.25 -3.52 -3.33 -3.67 -3.52 0.43", "109 (GaZn2) 1.80 1.94 3.76 3.42 3.92 3.76 0.64", "110 (Ga2Zn) 1.82 2.02 4.91 4.54 5.11 4.92 0.27", "111 (GaZn2) 1.83 1.99 3.90 3.74 3.98 3.89 0.28", "112 (Ga2Zn) 1.83 2.01 4.95 4.59 5.18 4.96 0.58", "113 (Ga2Zn) 1.81 1.94 5.23 4.87 5.43 5.24 0.68", "114 (Zn4) 1.91 2.05 2.22 2.22 2.23 2.21 0.52", "115 (Ga2Zn) 1.86 1.93 4.93 4.62 5.07 4.94 0.28", "116 (Ga2Zn) 1.83 1.98 5.54 5.07 5.78 5.55 0.59", "117 (GaZn2) 1.81 1.90 4.43 4.04 4.59 4.44 0.72", "118 (Ga2Zn) 1.81 2.27 4.50 4.24 4.64 4.51 0.95", "119 (Ga3) 1.83 1.93 5.74 5.34 5.93 5.75 0.30", "120 (Ga3) 1.83 1.89 4.98 4.61 5.20 5.00 0.34", "121 (Ga3) 1.85 2.04 3.36 3.12 3.55 3.37 0.23", "122 (Ga2Zn) 1.83 1.92 4.22 -3.94 4.40 4.22 0.97", "123 (Ga3) 1.84 1.99 4.03 3.73 4.24 4.05 0.69", "124 (Ga2Zn) 1.82 1.94 5.78 5.41 5.94 5.79 0.04", "125 (GaZn3) 1.88 2.14 1.68 -1.64 1.73 1.69 0.92", "126 (Ga2Zn) 1.88 2.03 6.23 5.86 6.42 6.24 0.52", "127 (GaZn3) 1.87 2.11 2.34 2.16 2.44 2.34 0.38", "128 (Ga2Zn) 1.88 2.00 4.08 3.89 4.21 4.08 0.83", "129 (GaZn2) 1.83 1.92 5.18 4.80 5.36 5.20 0.24", "130 (GaZn3) 1.88 2.12 1.66 1.54 1.74 1.67 0.28", "131 (Ga2Zn2) 1.85 2.21 3.77 3.51 3.96 3.78 0.16", "132 (Ga2Zn) 1.83 1.91 5.90 5.47 6.10 5.91 0.41", "133 (Ga3) 1.83 2.11 5.23 5.00 5.35 5.24 0.38", "134 (GaZn2) 1.83 1.99 -3.42 -3.22 -3.57 -3.43 0.68", "135 (GaZn2) 1.83 1.93 5.99 5.60 6.15 5.99 0.52", "136 (GaZn3) 1.87 2.17 -2.74 -2.64 -2.80 -2.74 0.70", "137 (GaZn3) 1.91 2.08 1.67 1.57 1.73 1.66 0.82", "138 (GaZn2) 1.79 1.95 -4.25 -3.94 -4.43 -4.27 0.90", "139 (Ga2Zn) 1.84 2.07 5.01 4.69 5.20 5.02 0.75", "140 (GaZn3) 1.90 2.03 -2.60 -2.51 -2.62 -2.60 0.79", "141 (GaZn2) 1.80 1.94 4.48 4.03 4.70 4.49 0.36", "142 (GaZn3) 1.88 2.16 -1.86 -1.75 -1.96 -1.87 0.70", "143 (Ga2Zn) 1.85 2.01 4.64 4.34 4.79 4.64 0.91", "144 (Ga3) 1.85 1.95 4.34 4.09 4.53 4.36 0.72", "145 (Ga2Zn) 1.83 2.04 4.47 4.23 4.60 4.47 0.46", "146 (Ga2Zn) 1.86 1.96 5.32 4.97 5.52 5.33 0.34", "147 (GaZn3) 1.84 2.11 2.64 2.46 2.74 2.65 0.65", "148 (GaZn3) 1.94 2.01 -2.56 -2.43 -2.65 -2.57 0.74", "149 (Ga2Zn) 1.83 2.00 4.12 3.88 4.24 4.13 0.96", "150 (Zn4) 1.94 1.99 0.66 0.74 0.63 0.66 0.79", "151 (Ga2Zn2) 1.88 2.47 3.56 3.40 3.70 3.58 0.65", "152 (Ga2Zn2) 1.90 2.27 -3.34 -3.23 -3.44 -3.35 0.52", "153 (Ga2Zn) 1.81 1.93 5.11 4.73 5.31 5.12 0.09", "154 (Ga3) 1.82 1.86 5.39 5.00 5.62 5.42 0.62", "155 (Ga2Zn) 1.87 1.96 6.41 6.04 6.57 6.42 0.28", "156 (Ga2Zn) 1.83 1.97 5.77 5.45 5.91 5.78 0.20", "157 (Ga2Zn2) 1.89 2.11 2.63 2.44 2.80 2.63 0.33", "158 (GaZn2) 1.82 1.91 3.80 3.57 3.90 3.81 0.75", "159 (Ga2Zn2) 1.90 2.14 2.62 2.49 2.73 2.63 0.70", "160 (Ga2Zn2) 1.86 2.22 -2.97 -2.88 -3.10 -2.98 0.75", "161 (Ga2Zn2) 1.86 2.10 -2.23 2.18 -2.34 -2.24 0.97"], "mean_size_of_C_Q_MHz": {"all": {"r²SCAN": 4.07, "LAK": 3.82, "HSE06": 4.22, "semicore r²SCAN": 4.08}, "the 60 with 3 metals": {"r²SCAN": 4.77, "LAK": 4.45, "HSE06": 4.94, "semicore r²SCAN": 4.78}, "the 30 with 4 metals": {"r²SCAN": 2.68, "LAK": 2.56, "HSE06": 2.78, "semicore r²SCAN": 2.69}}}, "run_times": ["r²SCAN ground state, with core levels and field gradients, in VASP (162 atoms): 645 s on 16 vCPUs (AMD EPYC).", "LAK ground state, with core levels and field gradients, in VASP (162 atoms): 380 s on 16 vCPUs (AMD EPYC).", "HSE06 ground state, with core levels and field gradients, in VASP (162 atoms): 2,310 s on 16 vCPUs (AMD EPYC).", "semicore r²SCAN ground state, with core levels and field gradients, in VASP (162 atoms): 1,911 s on 16 vCPUs (AMD EPYC)."]}